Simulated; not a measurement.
{"formula": "Ni3SnSe4", "space_group": "C2", "property": "orbital make-up of the electronic states", "method": {"name": "r²SCAN, with Löwdin's projections of the states", "program": "our DFT code", "known_error": "In our tests on 61 crystals, our DFT code and VASP agreed within 0.05 eV on a centre and 1 point on a share nine times in ten, but another choice of orbitals often changes a share by 10 to 60% of itself, and typically moves a centre by 0.1 eV, or by 0.3 for an early metal's d and 0.7 for a metal's p."}, "notes": ["Our DFT code projects the states on free atoms' orbitals, made orthogonal by Löwdin's method, and our own script averages over energy, so counts and shares are approximate.", "A shell's centre is the mean energy of the middle 80% of its filled states, over all its element's atoms, and its marks are the means around their 10% and 90% points. Its count includes its share of the bonds, so a formally empty shell has one too.", "Energies are from the Fermi level, and states are counted down to −12 eV, or −17 for Sn 5s, Sn 5p and Se 4p. A shell may have gaps between its marks, so its centre is a mean and needn't be a level. Weight in a distant band can pull a mark far out, and the centre too.", "Densities of states are of both spins, and are converged to about 5%, except beside narrow peaks and in dips. Those at the Fermi level are averaged over about 0.1 eV, so beside a steep edge they take in its tail.", "The rest of the states lies in shells that aren't named, such as most elements' outer s, or in no orbital, as between the atoms. Most metals' empty p shells aren't projected on, so their neighbours' counts and shares take in part of that weight.", "These states are calculated without spin–orbit coupling, which would split Se 4p and Sn 5p.", "The remaining notes are on the crystal's structure and ground state.", "Without a U, r²SCAN can turn an insulating sulfide or selenide with moments into a metal, as r²SCAN did GaV₄S₈ in our tests, though most such metals had no gap in HSE06 either."], "caution": "The crystal's structure or ground state is in some doubt; see the notes after the results.", "values": {"filled_shells": {"Ni 3d": {"electrons_per_atom": 8.8, "centre_eV": -1.96, "lower_mark_eV": -4.2, "upper_mark_eV": -0.6}, "Sn 5s": {"electrons_per_atom": 1.5, "centre_eV": -7.85, "lower_mark_eV": -13.0, "upper_mark_eV": -2.2}, "Sn 5p": {"electrons_per_atom": 2.0, "centre_eV": null, "lower_mark_eV": null, "upper_mark_eV": -1.2}, "Se 4p": {"electrons_per_atom": 4.6, "centre_eV": -4.29, "lower_mark_eV": -6.2, "upper_mark_eV": -1.4}}, "states_at_the_fermi_level_per_eV_per_atom": 0.34, "mean_states_per_eV_per_atom_in_ranges_from_the_fermi_level": {"−1.5 to 0 eV": 0.99, "−0.3 to 0 eV": 0.61, "0 to 0.3 eV": 0.66, "0 to 1.5 eV": 0.49}, "shares_at_the_fermi_level_percent": {"Ni 3d": 66, "Se 4p": 24, "Sn 5p": 2, "Sn 5s": 1, "the rest": 6}, "states_at_the_fermi_level_per_eV_per_atom_of_its_element": {"Ni 3d": 0.6, "Sn 5s": 0.034, "Sn 5p": 0.064, "Se 4p": 0.16}}, "structure": {"cell": {"a": 12.279, "b": 5.617, "c": 5.522, "beta": 116.38}, "sites": [["Ni", "2a", 0, 0, 0], ["Ni", "4c", 0.2395, 0.0082, 0.7415], ["Sn", "2b", 0, 0.4994, 0.5], ["Se", "4c", 0.1356, 0.7685, 0.9144], ["Se", "4c", 0.1369, 0.2365, 0.3507]], "relaxed_in": "r²SCAN", "starting_structure": "a calculated one from the Open Quantum Materials Database"}, "ground_state": {"method": "r²SCAN", "program": "our DFT code", "energy_above_hull_meV_per_atom": 112, "magnetic_order": "antiferromagnetic"}, "notes_on_the_results": {"notes": ["Part of Sn 5p lies far down, among the s bands, which pull its lower mark down to −14.2 eV, and can pull its centre too, which comes out at −5.42 eV, so neither is given as a value.", "Within 1.5 eV of the Fermi level the density of states, per eV and atom and averaged over about 0.1 eV, is highest (1.49) at the lower end of that range. Within 1.5 eV of the Fermi level it is lowest (0.22) at the upper end of that range.", "The remaining notes are on the crystal's structure and ground state.", "The crystal's relaxation began in space group I-42m with 8 atoms in the primitive cell, and didn't keep that symmetry.", "DFT often gives a metal weak moments that the real one lacks, so this one's may not be real."]}, "run_times": {"this_property": ["Our DFT code, r²SCAN single point with density of states (16 atoms, 7×7×7 k-mesh, 13×13×13 k-mesh for the density of states, spin-polarised): 23 min on 16 vCPUs (AMD EPYC)."]}}